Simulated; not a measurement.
{"material": "amorphous B₅₈Si₂₃N₁₉ at 2.611 g/cm³", "nominal_atomic_percent": {"B": 58.0, "N": 19.0, "Si": 23.0}, "how_its_cells_were_made": "Learned potentials (NEPs) cooled 6 melts of about 100 atoms (starting temperature 3000 to 3800 K) at 6.5 to 27 K/ps, at the stated density. Of several coolings of each, the amorphous one of lowest energy was annealed by the learned potential PET-MAD. The amorphous ones were 6 from NEP89. VASP, in r²SCAN+rVV10 without spin, then relaxed each glass's atoms at 0 K. Springs hindered gas molecules from forming while it was hot. The density is an input. So fast a quench leaves far more dangling bonds than a real film has, and the composition may really crystallise or unmix.", "cell": "Number 1 of 6. One cell's values scatter about the glass's.", "atoms_in_the_cell": {"B": 57, "N": 19, "Si": 23}, "structure": {"method": "A learned potential's quench, last relaxed in r²SCAN+rVV10 by our DFT code.", "cubic_cell_side_angstrom": 9.906, "positions_angstrom": {"B": [[3.03, 0.41, 6.05], [3.29, 3.22, 5.38], [9.37, 9.64, 2.67], [6.5, 8.32, 2.76], [3.4, 1.29, 8.6], [9.32, 1.11, 1.71], [3.21, 5.82, 7.24], [8.19, 0.68, 0.23], [8.18, 8.51, 3.62], [8.87, 8.23, 8.05], [1.95, 3.14, 6.75], [7.27, 2.43, 8.84], [0.21, 5.35, 1.18], [5.4, 6.19, 1.21], [7.61, 1.23, 1.77], [1.82, 1.34, 6.99], [2.82, 0.64, 3.89], [6.15, 8.51, 1.14], [6.6, 1.49, 0.38], [9.55, 3.06, 9.49], [6.37, 3.23, 0.11], [6.68, 4.54, 5.37], [9.7, 5.24, 5.47], [8.77, 1.63, 8.73], [2.48, 4.48, 8.13], [4.56, 1.88, 5.92], [4.98, 2.65, 2.73], [3.31, 2.03, 2.86], [3.74, 5.71, 5.65], [0.21, 6.57, 2.32], [1.58, 7.36, 3.06], [4.74, 9.09, 2.14], [4.98, 3.9, 9.32], [9.13, 3.92, 1.09], [0.33, 2.56, 1.26], [1.43, 3.3, 5.11], [0.01, 1.41, 0.02], [3.31, 2.17, 7.01], [4.45, 0.43, 4.84], [9.79, 8.09, 2.79], [2.8, 7.29, 9.86], [2.32, 2.25, 4.17], [4.32, 0.66, 3.04], [8.67, 2.64, 2.35], [7.46, 0.07, 3.0], [6.88, 7.05, 1.37], [6.91, 9.54, 9.86], [4.18, 6.93, 8.53], [6.88, 9.65, 5.4], [8.37, 7.45, 5.76], [7.94, 4.0, 9.71], [4.71, 5.52, 9.75], [3.68, 3.09, 8.56], [7.45, 3.84, 1.56], [6.3, 2.52, 1.71], [3.26, 4.12, 9.83], [8.83, 6.71, 3.5]], "N": [[8.25, 7.28, 7.19], [0.68, 4.47, 4.6], [7.17, 0.86, 4.3], [5.42, 9.27, 5.22], [9.43, 7.83, 9.33], [4.38, 6.88, 5.12], [9.39, 4.81, 6.84], [6.27, 5.25, 4.06], [8.98, 6.38, 4.96], [4.5, 6.16, 2.47], [7.16, 3.12, 5.35], [5.25, 7.83, 7.74], [4.49, 0.37, 8.73], [3.79, 4.51, 4.89], [3.07, 8.91, 6.52], [6.48, 5.1, 6.72], [6.99, 0.35, 6.86], [7.91, 8.59, 5.08], [7.95, 5.38, 9.15]], "Si": [[8.5, 2.18, 4.4], [6.44, 2.12, 6.94], [4.69, 4.5, 3.39], [1.33, 5.16, 3.1], [5.44, 6.99, 3.79], [4.59, 8.17, 6.17], [1.25, 9.26, 3.94], [5.79, 2.01, 4.36], [5.03, 5.14, 7.73], [2.18, 3.29, 1.69], [8.63, 6.59, 0.35], [7.4, 5.53, 2.62], [0.3, 0.8, 5.62], [8.79, 0.24, 7.34], [5.93, 9.38, 8.15], [5.02, 0.26, 0.49], [2.32, 7.67, 7.48], [7.99, 5.61, 7.5], [0.52, 4.0, 7.95], [1.19, 8.36, 9.35], [3.27, 7.59, 1.92], [1.83, 5.54, 9.86], [1.53, 0.68, 8.96]]}}, "density": {"method": "It's an input.", "g_per_cm3": 2.61}, "pressure": {"method": "The static pressure at that density, in r²SCAN+rVV10 by our DFT code.", "known_error": "It was within 1.5 GPa of VASP's in 19 films. It depends on the quench, and isn't a prediction of a deposited film's stress.", "gpa": -0.8}, "thermal_conductivity": {"method": "Calculated by the harmonic theory of Allen and Feldman, in r²SCAN+rVV10 without spin, by our plane-wave PAW DFT code. That relaxed the cell's atoms again at its volume, to 0.003 eV/Å, and found its force constants by perturbation theory, at 500 eV and the k-point (¼, ¼, ¼). They were interpolated to 4×4×4 wavevectors. The long-ranged forces of the Born charges are left out in this cell, where the filled and empty levels at that k-point, which may be a defect's, lie within 0.5 eV, and the levels there are smeared by 0.05 eV. A mode's diffusivity sums its couplings to the others by the heat flux, and we gave that sum's delta function a Gaussian's standard deviation of 1.9 meV, which is four spacings of the lower half of the modes. The modes have Bose–Einstein statistics, and the structure is frozen at every temperature. Anharmonicity, the long free paths of sound waves, any electrons' heat and a film's interfaces are left out.", "known_error": "It failed its check, and can read far too low. For 17 films of silicon nitride, silicon and carbon at room temperature, it gave a median 0.7 of the measured value, and 0.4 to 1.0 for eight in ten. It told them apart no better than one constant does. Hydrogenated silicon came out at a third of the measured value, and a bulk diamond-like carbon at under a tenth. Three carbon films read 0.8 to 1.5 at room temperature, and 0.4 to 0.9 at 100 K.", "cautions": ["Some of these results are doubtful; see the notes after them."], "at_300_k_w_per_m_k": 1.13, "along_x_y_and_z_at_300_k_w_per_m_k": [1.01, 1.25, 1.13], "by_temperature_w_per_m_k": {"100 K": 0.438, "150 K": 0.695, "200 K": 0.888, "250 K": 1.03, "300 K": 1.13, "400 K": 1.26, "500 K": 1.33, "600 K": 1.38}, "notes_on_the_results": {"cautions": ["In this cell, halving or doubling the Gaussian changes the value at 100 K by 18%."]}}, "run_times": ["r²SCAN+rVV10 relaxation, perturbation theory and Allen–Feldman sums in our DFT code (99 atoms): 361 s on 16 vCPUs (AMD EPYC)."]}